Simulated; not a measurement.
{"formula": "Cu2InGa2", "space_group": "P6_3/mmc", "property": "electric field gradients and quadrupole couplings", "method": {"name": "r²SCAN", "program": "dft", "known_error": "In our tests on 74 crystals, 83 quadrupole couplings of various elements lay typically 10% from the measured ones, and within 25% four times in five, though small ones can be far off."}, "notes": ["The gradients are for atoms at rest. Vzz is the tensor's principal value of largest size. A coupling is the size of eQVzz/h, for the isotope's tabulated quadrupole moment Q (Stone, IAEA, INDC(NDS)-0833, 2021).", "Spin–orbit coupling is left out, which can move the gradients at and beside In. In our tests it moved some heavy elements' by next to nothing, and Bi's in Bi₂Se₃ by over half."], "caution": "Some of these results are doubtful; see the notes after them.", "values": {"sites": {"Cu": {"Vzz_1e21_V_per_m2": -2.97, "asymmetry": 0.0, "Vzz_axis": "along c (along its bonds to Cu and Ga)", "isotope": "63Cu", "quadrupole_coupling_size_MHz": 15.8, "highest_NQR_line_MHz": 7.91}, "In": {"Vzz_1e21_V_per_m2": 7.13, "asymmetry": 0.0, "isotope": "115In", "quadrupole_coupling_size_MHz": 133, "highest_NQR_line_MHz": 22.2}, "Ga": {"Vzz_1e21_V_per_m2": -2.95, "asymmetry": 0.0, "isotope": "69Ga", "quadrupole_coupling_size_MHz": 12.2, "highest_NQR_line_MHz": 6.1}}}, "structure": {"cell": {"a": 4.032, "c": 12.079}, "sites": [["Cu", "4f", "1/3", "2/3", 0.1432], ["In", "2b", 0, 0, 0.25], ["Ga", "4f", "1/3", "2/3", 0.562]], "relaxed_in": "r²SCAN", "starting_structure": "a guess, made by putting other elements into another crystal's structure, and relaxing or resizing it with learned potentials"}, "ground_state": {"method": "r²SCAN", "program": "dft", "energy_above_hull_meV_per_atom": 62, "magnetic_order": "none"}, "notes_on_the_results": {"notes": ["By Löwdin's projections, Cu's d orbitals hold 9.70 electrons, and dxy + dx²−y² − (dxz + dyz)/2 − dz² is +0.01, with z along the axis of Vzz. These counts move charge from anions to cations, so they compare only between sites with like neighbours, and to about 0.03 electron. A positive imbalance makes Vzz more positive, but uneven p orbitals, which aren't counted, often outweigh it.", "At In and Ga, a coarser mesh of k-points may change the gradient by up to a quarter, or by 0.04 × 10²¹ V/m² where it is small."]}, "run_times": {"this_property": ["r²SCAN single point with electric field gradients, 2 runs (10 atoms): 15 s (1,536 k-points) and 16 s (2,800 k-points) on 16 vCPUs (AMD EPYC).", "r²SCAN single point (10 atoms, 576 k-points): 23 s on 4 vCPUs (AMD EPYC).", "Together these used 9.8 vCPU-minutes."]}}